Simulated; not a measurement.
{"formula": "Ti4Mo2Al3C3", "space_group": "C2/c", "property": "orbital make-up of the electronic states", "method": {"name": "r²SCAN, with Löwdin's projections of the states", "program": "our DFT code", "known_error": "In our tests on 61 crystals, our DFT code and VASP agreed within 0.05 eV on a centre and 1 point on a share nine times in ten, but another choice of orbitals often changes a share by 10 to 60% of itself, and typically moves a centre by 0.1 eV, or by 0.3 for an early metal's d and 0.7 for a metal's p."}, "notes": ["Our DFT code projects the states on free atoms' orbitals, made orthogonal by Löwdin's method, and our own script averages over energy, so counts and shares are approximate.", "A shell's centre is the mean energy of the middle 80% of its filled states, over all its element's atoms, and its marks are the means around their 10% and 90% points. Its count includes its share of the bonds, so a formally empty shell has one too.", "Energies are from the Fermi level, and states are counted down to −17 eV. A shell may have gaps between its marks, so its centre is a mean and needn't be a level. Weight in a distant band can pull a mark far out, and the centre too.", "Densities of states are of both spins, and are converged to about 5%, except beside narrow peaks and in dips. Those at the Fermi level are averaged over about 0.1 eV, so beside a steep edge they take in its tail.", "The rest of the states lies in shells that aren't named, such as most elements' outer s, or in no orbital, as between the atoms. Most metals' empty p shells aren't projected on, so their neighbours' counts and shares take in part of that weight."], "values": {"filled_shells": {"Ti 3d": {"electrons_per_atom": 2.8, "centre_eV": -2.51, "lower_mark_eV": -6.6, "upper_mark_eV": -0.5}, "Mo 4d": {"electrons_per_atom": 5.2, "centre_eV": -3.25, "lower_mark_eV": -7.3, "upper_mark_eV": -0.8}, "Al 3p": {"electrons_per_atom": 2.3, "centre_eV": -3.01, "lower_mark_eV": -6.8, "upper_mark_eV": -1.1}, "C 2p": {"electrons_per_atom": 3.2, "centre_eV": -4.33, "lower_mark_eV": -5.8, "upper_mark_eV": -2.5}}, "states_at_the_fermi_level_per_eV_per_atom": 0.34, "mean_states_per_eV_per_atom_in_ranges_from_the_fermi_level": {"−1.5 to 0 eV": 0.45, "−0.3 to 0 eV": 0.28, "0 to 0.3 eV": 0.43, "0 to 1.5 eV": 0.56}, "shares_at_the_fermi_level_percent": {"Ti 3d": 53, "Mo 4d": 29, "Al 3p": 9, "C 2p": 5, "the rest": 5}, "states_at_the_fermi_level_per_eV_per_atom_of_its_element": {"Ti 3d": 0.54, "Mo 4d": 0.59, "Al 3p": 0.12, "C 2p": 0.064}}, "structure": {"cell": {"a": 9.048, "b": 5.233, "c": 13.967, "beta": 102.48}, "sites": [["Ti", "8f", 0.1123, 0.0819, 0.0883], ["Ti", "8f", 0.22, 0.085, 0.4118], ["Mo", "8f", 0.0573, 0.4148, 0.9165], ["Al", "4e", 0, 0.8977, 0.25], ["Al", "8f", 0.1574, 0.4263, 0.2495], ["C", "4c", 0.25, 0.25, 0], ["C", "8f", 0.0843, 0.2471, 0.5]], "relaxed_in": "r²SCAN", "starting_structure": "a calculated one from the Open Quantum Materials Database"}, "ground_state": {"method": "r²SCAN", "program": "our DFT code", "energy_above_hull_meV_per_atom": 53, "magnetic_order": "none"}, "notes_on_the_results": {"notes": ["Within 1.5 eV of the Fermi level the density of states, per eV and atom and averaged over about 0.1 eV, is highest (0.91) at +1.35 eV. Within 1.5 eV of the Fermi level it is lowest (0.27) at −0.20 eV."]}, "run_times": {"this_property": ["Our DFT code, r²SCAN single point with density of states (24 atoms, 192 k-points, 1,125-point k-mesh for the density of states): 98 s on 16 vCPUs (AMD EPYC)."]}}